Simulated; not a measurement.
{"fragment": "SiH4", "formula": "SiH4", "covered_by": "(CH3)3CN*, 3 in the cell, or 1.7 a nm²", "face": "Mo(110)", "about": "Part of a network of reactions for the thermal atomic layer deposition of Mo on itself. The slab was cut from the crystal at rev-vdW-DF2's lattice (a = 3.149 Å), and is 6.7 Å thick, with its lowest 50% of atoms held. In rev-vdW-DF2's tests of this slab with Cl, CO and an adatom, a finer k-mesh than the energies' moved an energy of adsorption by up to 0.03 eV (1.5%), a wider cell (where the site was the same) by 0.02 eV (0.8%), and more held layers by 0.02 eV (0.9%), where the percentages are of those energies' mean size. ", "method": "Plane-wave PAW DFT in our DFT code. rev-vdW-DF2 made the structures and vibrations, from starts that learned potentials proposed, and r²SCAN+rVV10, optB88-vdW and RPBE are single points on those structures. optB88-vdW is close kin to rev-vdW-DF2, so their agreement shows little. RPBE has no dispersion, so it binds large fragments too weakly, to the slab and to each other. A star marks what is adsorbed. Energies are electronic, with no zero-point energy unless they say so. PET-MAD ran with D3 dispersion. The slab is Mo100, with its lowest 50 atoms held, in a cell of 1.75 nm² by 25 Å, with a dipole correction. Its k-mesh is 2×2 shifted for structures and 3×3 for energies, which are extrapolated from a Gaussian smearing of 0.2 eV. Each energy had a search for lower electronic states. rev-vdW-DF2's also tested for a magnet, and the other methods have spin only where it found one. In a bond or a structure the slab's atoms are marked (s) and the layer's (l), and z is from the slab's highest atom under the layer alone. Atoms count as bonded within 1.22 times the sum of their covalent radii plus 0.1 Å, and hollows of different stacking aren't told apart. Wavenumbers are with the slab held still, so by the reduced mass the stretch of a bond to one of its atoms is too low, by up to about half where that atom is much the lighter. The layer is held still too, so the stretch of a heavy atom's bond to one of its light atoms can be several times too low. The layer's copies are spectators, and whatever the equation names is added to them. Every structure has that same count, which stay whole on the slab but are arranged anew, and its energy is taken against the layer alone, as its own search arranged it, which needn't be the lowest way. What is added can squeeze the spectators into the rest of a small cell, which can cost more than on a wide face at this coverage. Only a metal atom that is added, bare or in a complex, may bond to spectators, and not if one of its ligands is their like. Any other bond to one counts as another species, and so as another step. Whether such a layer would form, or last at a process's temperature, isn't tested here.", "the_layer_alone_in_rev-vdW-DF2": {"copies_by_their_bonds": {"N to 3 Mo": 3}}, "known_errors": ["Against 9 binding energies of H, O and small molecules on Ru, Rh and Ir, derived from measurements, the mean absolute error was 0.33 eV (29% of the mean size) in rev-vdW-DF2, 0.49 (43%) in r²SCAN+rVV10, 0.33 (29%) in optB88-vdW and 0.29 (25%) in RPBE. In rev-vdW-DF2, all of them were too strong. RPBE's error is mostly that of NH₃ and two alkanes, which it binds too weakly or not at all. In rev-vdW-DF2, 7 differences between them of over 0.2 eV (0.61 on average) were 25% off, and 100% had the right sign. So rev-vdW-DF2 missed our pass mark (0.2 eV and 25%, with differences under 50% off and 85% right in sign). Trends between faces are barely tested. No measured case had a halogen, a precursor or a large ligand, or was on Mo or a compound.", "That check is of clean faces. Among spectators only two values were checked, water's binding among O on Ru and CO's barrier to burning among O on Rh (with 0.44 of a layer, against the measured 0.5), and the mean absolute error was 0.18 eV (20% of the mean size) in rev-vdW-DF2, 0.33 (37%) in r²SCAN+rVV10, 0.18 (21%) in optB88-vdW and 0.27 (30%) in RPBE. These are too few for a pass.", "A lower arrangement may exist. A fragment that is no step's reactant has seldom had such a start.", "Of 161 random states and tops on covered faces, a search twice as long from another seed found one lower by over 0.1 eV for 29 (18%), by 1.12 eV at most, and only a higher one for 25. It found one for 1 of the 2 that had none.", "In 14 random cases with no spin in the narrower cells, VASP's r²SCAN+rVV10 gave the saddles' heights over their two ends within 0.008 eV of this program's on average (1.0% of their mean size), and 0.04 eV at worst."], "search": "The learned potential PET-MAD relaxed 56 starts, and then 32 changes to the lowest. The starts brought the free molecule down onto the layer or into a hole in it, or took its poses from the clean face, so a lower form may lie behind a barrier. Some were set aside, as it broke up (43 starts). Another learned potential relaxed the lowest again. DFT relaxed 4 of the proposed structures.", "reaction": "SiH4(g) → SiH4*", "its_energy_eV": {"covered": {"rev-vdW-DF2": -2.58, "r²SCAN+rVV10": -2.92, "optB88-vdW": -2.4, "RPBE": -1.89, "range": "1.03 eV, 42% of their mean size (0.52 eV without RPBE)", "signs": "agree"}}, "entrance": "PET-MAD pressed the molecule through the layer onto the slab and lifted it off in several ways, and DFT relaxed only the highest point of the lowest one or two, with the height of its centre held and springs that keep its bonds from stretching far, which can raise it. A point whose layer then moved by over 0.8 Å is passed over, so the easiest way in may be lower. It lay 6.0 Å from the slab, and at -0.09 eV against the free molecule in rev-vdW-DF2. So no clear barrier over the gas was seen, but the potential may hide one further in.", "in_rev-vdW-DF2": {"bonded": "Si to 3 Mo; H to 1 Mo (×3)", "bonds_to_the_slab_Å": {"Si1–Mo(s)": [2.51, 2.51, 2.61], "H2–Mo(s)": [1.88], "H3–Mo(s)": [1.82], "H5–Mo(s)": [1.82]}, "own_bonds_Å": {"Si1–H2": 1.7, "Si1–H3": 1.76, "Si1–H4": 1.5, "Si1–H5": 1.76}, "bader_charge_e": -0.71, "bader_charges_e": {"Si1": 1.46, "H2": -0.55, "H3": -0.5, "H4": -0.63, "H5": -0.49}, "work_function_eV": {"the_layer_alone": 3.92, "with_it": 3.9}, "wavenumbers_cm-1": "175 180 306 337 364 562 566 655 913 976 1118 1379 1531 1549 2124", "to_the_nearest_spectators_Å": ["H5–H(l) 2.64", "Si1–H(l) 3.61", "H3–H(l) 4.32"], "structure_Å": "Si1 0.00 0.00 1.85; H2 -1.38 0.98 1.87; H3 1.16 1.32 1.79; H4 0.16 -0.13 3.34; H5 -0.89 -1.52 1.77; Mo(s) -0.51 -1.60 -0.01; Mo(s) -1.50 1.07 0.00; Mo(s) 1.35 1.01 0.00; H(l) 0.28 -3.55 2.98; H(l) 3.38 -0.60 2.98; H(l) 3.04 5.02 2.98"}, "notes": ["So that value says nothing of the layer's effect, and isn't given."], "doubts": ["Some of these results are doubtful; see the notes after them."], "notes_on_the_results": {"doubts": ["In rev-vdW-DF2 2 of 4 starts of SiH4* didn't stay as they were. The lowest of those became SiH3* + H*, 0.24 eV below the given state, which may be short-lived.", "On PET-MAD 43 of 56 starts of SiH4* broke up, so it may split where it reaches the slab, as most of those starts put it in a ready hole in the layer. Its state is only the lowest that stayed whole."]}, "run_times": ["a search for a fragment's layers with the learned potential PET-MAD (226 atoms): 4,236 s on 16 vCPUs (AMD EPYC).", "anneals by molecular dynamics, and relaxations with a learned potential, and not DFT (142 atoms): 165 s on one shared H100.", "relaxations with a learned potential, and not DFT, 2 runs (142 to 147 atoms): 2 s each on one shared H100.", "rev-vdW-DF2 relaxation of a slab in our DFT code, 8 runs (142 to 147 atoms): 279 to 943 s each on 16 vCPUs (AMD EPYC, Intel Xeon).", "rev-vdW-DF2 single point on a slab in our DFT code, with a search for lower electronic states, 3 runs (142 atoms): 83 to 881 s each on 16 vCPUs (AMD EPYC, Intel Xeon).", "a search for a fragment's poses with the learned potential PET-MAD (105 atoms): 408 s on 16 vCPUs (Intel Xeon).", "a search for a fragment's poses among spectators with the learned potential PET-MAD (147 atoms): 1,063 s on 16 vCPUs (Intel Xeon).", "r²SCAN+rVV10 single point on a slab in our DFT code, with a search for lower electronic states, 4 runs (142 to 147 atoms): 296 to 736 s each on 16 vCPUs (AMD EPYC, Intel Xeon).", "optB88-vdW single point on a slab in our DFT code, with a search for lower electronic states, 4 runs (142 to 147 atoms): 107 to 210 s each on 16 vCPUs (AMD EPYC, Intel Xeon).", "RPBE single point on a slab in our DFT code, with a search for lower electronic states, 4 runs (142 to 147 atoms): 97 to 316 s each on 16 vCPUs (AMD EPYC, Intel Xeon).", "a run of our DFT code that needed more memory, 3 runs (142 to 147 atoms): 219 to 383 s each on 16 vCPUs (AMD EPYC).", "rev-vdW-DF2 single point on a slab in our DFT code, with a search for lower electronic states, 3 runs (142 to 147 atoms): 268 to 460 s each on 32 vCPUs (AMD EPYC, Intel Xeon).", "rev-vdW-DF2 force constants of an adsorbate by finite differences in our DFT code (147 atoms): 2,118 s on 16 vCPUs (Intel Xeon).", "rev-vdW-DF2 relaxation with a molecule's height held in our DFT code, with the learned potential PET-MAD choosing the steps, 2 runs (147 atoms): 234 to 480 s each on 16 vCPUs (AMD EPYC, Intel Xeon)."]}